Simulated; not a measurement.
{"formula": "Sr8ZnSn2", "space_group": "C2/m", "property": "orbital make-up of the electronic states", "method": {"name": "r²SCAN, with Löwdin's projections of the states", "program": "our DFT code", "known_error": "In our tests on 61 crystals, our DFT code and VASP agreed within 0.05 eV on a centre and 1 point on a share nine times in ten, but another choice of orbitals often changes a share by 10 to 60% of itself, and typically moves a centre by 0.1 eV, or by 0.3 for an early metal's d and 0.7 for a metal's p."}, "notes": ["Our DFT code projects the states on free atoms' orbitals, made orthogonal by Löwdin's method, and our own script averages over energy, so counts and shares are approximate.", "A shell's centre is the mean energy of the middle 80% of its filled states, over all its element's atoms, and its marks are the means around their 10% and 90% points. Its count includes its share of the bonds, so a formally empty shell has one too.", "In our tests against measurement (in arXiv:1505.05245 and arXiv:2007.11150), r²SCAN put the d states of Zn and Cd 1.6 to 3.2 eV too high.", "Energies are from the Fermi level, and states are counted down to −17 eV. A shell may have gaps between its marks, so its centre is a mean and needn't be a level. Weight in a distant band can pull a mark far out, and the centre too.", "Densities of states are of both spins, and are converged to about 5%, except beside narrow peaks and in dips. Those at the Fermi level are averaged over about 0.1 eV, so beside a steep edge they take in its tail.", "The rest of the states lies in shells that aren't named, such as most elements' outer s, or in no orbital, as between the atoms. Most metals' empty p shells aren't projected on, so their neighbours' counts and shares take in part of that weight.", "The empty d shell of Sr is projected on for the shares, and not for the counts.", "The d shell of Sr is wide enough to take in part of the neighbours' states, so its weight at the Fermi level can be too high.", "These states are calculated without spin–orbit coupling, which would split Sn 5p.", "The remaining notes are on the crystal's structure and ground state.", "r²SCAN can give a metal moments that are too large, or that the real one lacks, and can choose the wrong order."], "values": {"filled_shells": {"Zn 3d": {"electrons_per_atom": 10.0, "centre_eV": -7.03, "lower_mark_eV": -7.1, "upper_mark_eV": -7.0}, "Sn 5s": {"electrons_per_atom": 1.8, "centre_eV": -7.13, "lower_mark_eV": -7.4, "upper_mark_eV": -5.5}, "Sn 5p": {"electrons_per_atom": 4.4, "centre_eV": -1.7, "lower_mark_eV": -2.6, "upper_mark_eV": -0.8}}, "states_at_the_fermi_level_per_eV_per_atom": 0.37, "mean_states_per_eV_per_atom_in_ranges_from_the_fermi_level": {"−1.5 to 0 eV": 0.63, "−0.3 to 0 eV": 0.36, "0 to 0.3 eV": 0.58, "0 to 1.5 eV": 0.98}, "shares_at_the_fermi_level_percent": {"Sr 4d": 74, "Sn 5p": 6, "Sn 5s": 1, "the rest": 20}, "states_at_the_fermi_level_per_eV_per_atom_of_its_element": {"Sr 4d": 0.37, "Zn 3d": 0.004, "Sn 5s": 0.01, "Sn 5p": 0.12}}, "structure": {"cell": {"a": 20.976, "b": 5.595, "c": 7.801, "beta": 104.55}, "sites": [["Sr", "4i", 0.0926, 0, 0.4414], ["Sr", "4i", 0.1593, 0, 0.9617], ["Sr", "4i", 0.289, 0, 0.6904], ["Sr", "4i", 0.4679, 0, 0.2049], ["Zn", "2a", 0, 0, 0], ["Sn", "4i", 0.3098, 0, 0.2776]], "relaxed_in": "r²SCAN", "starting_structure": "a calculated one from the Alexandria database"}, "ground_state": {"method": "r²SCAN", "program": "our DFT code", "energy_above_hull_meV_per_atom": 58, "magnetic_order": "ferromagnetic"}, "notes_on_the_results": {"notes": ["Within 1.5 eV of the Fermi level the density of states, per eV and atom and averaged over about 0.1 eV, is highest (1.24) at +1.45 eV. Within 1.5 eV of the Fermi level it is lowest (0.32) at −0.10 eV."]}, "run_times": {"this_property": ["Our DFT code, r²SCAN single point with density of states, 4 runs (11 atoms, 245 k-points, 1,296-point k-mesh for the density of states, spin-polarised): 5.4 to 16 min each on 16 vCPUs (AMD EPYC), summing to 40 min.", "Of these, the runs added for the analysis of the shells (methods run: r²SCAN) used 6.2 vCPU-hours.", "Of these, the runs added for the analysis of the Fermi level (methods run: r²SCAN) used 4.6 vCPU-hours.", "A calculation may also rest on runs that weren't added for it."]}}